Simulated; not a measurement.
{"material": "amorphous Si₂₁Te₄₉Se₃₀", "nominal_atomic_percent": {"Se": 30.0, "Si": 21.0, "Te": 49.0}, "how_its_cells_were_made": "A learned potential (a NEP) cooled 6 melts of about 100 atoms (starting temperature 1200 K) at 0.7 K/ps, under 0.3 GPa, and another, PET-MAD, annealed them. VASP, in r²SCAN+rVV10 without spin, then relaxed each glass's atoms and volume at 0 K. The melts were cooled under a load, which was chosen to bring six trial glasses near their measured densities. So fast a quench leaves more disorder than a real glass has, and the composition may really crystallise or unmix.", "cell": "Number 4 of 6. One cell's values scatter about the glass's.", "atoms_in_the_cell": {"Se": 30, "Si": 21, "Te": 49}, "structure": {"method": "A learned potential's quench, last relaxed in r²SCAN+rVV10 by our DFT code.", "cubic_cell_side_angstrom": 14.947, "positions_angstrom": {"Se": [[5.13, 8.51, 6.54], [2.93, 13.0, 3.97], [2.88, 9.55, 3.45], [2.55, 2.48, 9.04], [0.87, 7.99, 6.25], [0.19, 14.67, 2.71], [6.24, 4.95, 5.72], [8.99, 5.12, 3.22], [2.59, 11.13, 6.91], [11.95, 1.33, 8.28], [6.45, 0.63, 4.94], [11.87, 4.75, 6.48], [14.76, 14.63, 13.87], [6.27, 2.0, 8.19], [0.37, 4.1, 6.44], [5.5, 4.02, 2.14], [6.17, 7.72, 2.92], [3.82, 14.31, 7.51], [9.64, 3.82, 9.42], [14.49, 11.2, 4.74], [14.71, 6.89, 12.89], [8.84, 14.15, 7.49], [5.6, 11.44, 14.05], [6.77, 6.48, 9.31], [9.24, 2.59, 5.84], [3.15, 5.95, 4.35], [11.91, 14.63, 1.31], [3.42, 2.5, 5.54], [3.32, 5.62, 8.0], [11.94, 14.75, 4.86]], "Si": [[1.91, 13.73, 14.0], [13.3, 7.66, 11.28], [13.05, 0.64, 3.06], [14.01, 13.81, 0.92], [7.39, 6.35, 4.3], [7.11, 8.07, 7.69], [5.46, 6.15, 1.34], [13.92, 9.11, 5.62], [4.51, 6.78, 9.59], [4.01, 12.65, 5.96], [6.91, 11.86, 12.19], [1.62, 2.25, 6.94], [4.49, 6.32, 6.18], [13.37, 3.28, 5.55], [10.69, 3.09, 7.53], [13.09, 1.1, 6.34], [1.85, 11.11, 4.76], [1.72, 7.71, 4.17], [7.68, 4.34, 1.5], [4.93, 1.12, 6.55], [7.81, 1.08, 6.75]], "Te": [[12.42, 8.81, 7.63], [13.46, 4.51, 13.11], [12.17, 8.35, 14.64], [0.68, 13.08, 10.13], [3.06, 6.68, 0.54], [0.41, 0.08, 6.59], [2.03, 4.16, 1.06], [6.06, 13.2, 10.21], [8.51, 2.07, 0.8], [12.56, 12.55, 7.67], [2.79, 9.36, 12.07], [3.77, 6.06, 11.85], [6.37, 11.8, 5.69], [11.36, 12.1, 10.03], [10.97, 12.55, 13.43], [3.57, 14.95, 0.56], [7.35, 5.99, 14.56], [3.98, 9.26, 9.55], [5.03, 8.96, 13.71], [9.09, 2.86, 13.18], [10.95, 10.98, 6.03], [1.98, 3.13, 13.43], [8.84, 7.74, 5.85], [13.37, 10.24, 11.6], [10.21, 6.35, 9.11], [14.23, 7.02, 9.09], [11.68, 2.04, 13.46], [10.65, 10.76, 2.84], [0.66, 1.62, 10.54], [13.21, 3.16, 3.02], [11.83, 14.7, 11.69], [13.69, 3.53, 10.42], [6.48, 11.78, 2.93], [8.93, 12.92, 2.62], [11.79, 5.79, 0.55], [0.56, 10.32, 9.86], [8.67, 14.29, 10.1], [2.94, 13.83, 11.66], [7.91, 9.67, 11.43], [5.25, 0.3, 13.4], [14.93, 7.13, 2.41], [4.57, 3.2, 12.56], [12.68, 7.74, 3.92], [8.39, 13.65, 13.32], [1.76, 11.39, 0.1], [14.04, 11.3, 0.86], [8.3, 10.09, 8.74], [9.88, 9.85, 0.21], [10.82, 7.14, 11.63]]}}, "density": {"method": "The volume that VASP's r²SCAN+rVV10 gave after the learned potential's quench.", "known_error": "It was about 4% under the measured density in 32 chalcogenide glasses and films.", "g_per_cm3": 4.58}, "thermal_conductivity": {"method": "Calculated by the harmonic theory of Allen and Feldman, in r²SCAN+rVV10 without spin, by our plane-wave PAW DFT code. That relaxed the cell's atoms again at its volume, to 0.003 eV/Å, and found its force constants by perturbation theory, at 300 eV and Γ. They were interpolated to 4×4×4 wavevectors. The long-ranged forces of the Born charges are left out in this cell, where the filled and empty levels at that k-point, which may be a defect's, lie within 0.5 eV, and the levels there are smeared by 0.05 eV. A mode's diffusivity sums its couplings to the others by the heat flux, and we gave that sum's delta function a Gaussian's standard deviation of 0.35 meV, which is four spacings of the lower half of the modes. The modes have Bose–Einstein statistics, and the structure is frozen at every temperature. Anharmonicity, the long free paths of sound waves, any electrons' heat and a film's interfaces are left out.", "known_error": "It usually reads low, and it failed its check on changes. For about 35 chalcogenide glasses and films at room temperature, it gave a median of about 0.75 of the measured value, and 0.6 to 1.15 for eight in ten. Most bulk selenides read about 0.7, as did Ge₂Sb₂Te₅, the best-measured film, while one laboratory's films and two Te-rich glasses mostly read high. It followed the changes among bulk Ge–Ga–Se glasses, but among like tellurides it did worse than assuming none. Other temperatures are unchecked, and many such glasses soften or crystallise below 600 K.", "at_300_k_w_per_m_k": 0.124, "along_x_y_and_z_at_300_k_w_per_m_k": [0.136, 0.131, 0.104], "by_temperature_w_per_m_k": {"100 K": 0.114, "150 K": 0.119, "200 K": 0.121, "250 K": 0.123, "300 K": 0.124, "400 K": 0.125, "500 K": 0.125, "600 K": 0.125}}, "run_times": ["r²SCAN+rVV10 relaxation, perturbation theory and Allen–Feldman sums in our DFT code (100 atoms): 1,117 s on 16 vCPUs (AMD EPYC)."]}